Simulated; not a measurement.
{"formula": "SrPt2Al3", "space_group": "C2/m", "property": "electric field gradients and quadrupole couplings", "method": {"name": "r²SCAN", "program": "dft", "known_error": "These runs use's own PAW data, which differ from the ground state's."}, "notes": ["The gradients are for atoms at rest. Vzz is the tensor's principal value of largest size. A coupling is the size of eQVzz/h, for the isotope's tabulated quadrupole moment Q (Stone, IAEA, INDC(NDS)-0833, 2021). A site's number counts its element's sites in the structure's order.", "Spin–orbit coupling is left out, which can move the gradients at and beside Pt. In our tests it moved some heavy elements' by next to nothing, and Bi's in Bi₂Se₃ by over half."], "caution": "Some of these results are doubtful; see the notes after them.", "values": {"sites": {"Sr1": {"Vzz_1e21_V_per_m2": -1.8, "asymmetry": 0.38, "isotope": "87Sr", "quadrupole_coupling_size_MHz": 13.3, "highest_NQR_line_MHz": 2.19}, "Sr2": {"Vzz_1e21_V_per_m2": -3.77, "asymmetry": 0.67, "isotope": "87Sr", "quadrupole_coupling_size_MHz": 27.8, "highest_NQR_line_MHz": 4.47}, "Pt1": {"Vzz_1e21_V_per_m2": 31.0, "asymmetry": 0.15, "Vzz_axis": "at 76° to its shortest bond (to Al)"}, "Pt2": {"Vzz_1e21_V_per_m2": 9.94, "asymmetry": 0.65, "Vzz_axis": "towards a neighbouring Al"}, "Pt3": {"Vzz_1e21_V_per_m2": -16.7, "asymmetry": 0.42, "Vzz_axis": "towards a neighbouring Al"}, "Al1": {"Vzz_1e21_V_per_m2": -2.76, "asymmetry": 0.54, "isotope": "27Al", "quadrupole_coupling_size_MHz": 9.78, "highest_NQR_line_MHz": 2.79}, "Al2": {"Vzz_1e21_V_per_m2": 3.77, "asymmetry": 0.27, "isotope": "27Al", "quadrupole_coupling_size_MHz": 13.4, "highest_NQR_line_MHz": 3.96}, "Al3": {"Vzz_1e21_V_per_m2": -1.61, "asymmetry": 0.25, "isotope": "27Al", "quadrupole_coupling_size_MHz": 5.7, "highest_NQR_line_MHz": 1.69}, "Al4": {"Vzz_1e21_V_per_m2": -0.9, "asymmetry": 0.51, "isotope": "27Al", "quadrupole_coupling_size_MHz": 3.18, "highest_NQR_line_MHz": 0.91}, "Al5": {"Vzz_1e21_V_per_m2": -1.79, "asymmetry": 0.88, "isotope": "27Al", "quadrupole_coupling_size_MHz": 6.35, "highest_NQR_line_MHz": 1.71}}}, "structure": {"cell": {"a": 16.612, "b": 4.235, "c": 10.231, "beta": 107.34}, "sites": [["Sr", "2a", 0, 0, 0], ["Sr", "4i", 0.1591, 0, 0.7095], ["Pt", "4i", 0.1949, 0, 0.1308], ["Pt", "4i", 0.3611, 0, 0.5503], ["Pt", "4i", 0.4748, 0, 0.2277], ["Al", "2d", 0, 0.5, 0.5], ["Al", "4i", 0.0445, 0, 0.3587], ["Al", "4i", 0.215, 0, 0.3965], ["Al", "4i", 0.3242, 0, 0.0305], ["Al", "4i", 0.3689, 0, 0.792]], "relaxed_in": "r²SCAN", "starting_structure": "a calculated one from the Alexandria database"}, "ground_state": {"method": "r²SCAN", "program": "dft", "energy_above_hull_meV_per_atom": 43, "magnetic_order": "none"}, "notes_on_the_results": {"notes": ["By Löwdin's projections in the DFT code, Pt1's d orbitals hold 9.09 electrons, and dxy + dx²−y² − (dxz + dyz)/2 − dz² is −0.11, with z along the axis of Vzz; Pt2's d orbitals hold 9.04 electrons, and dxy + dx²−y² − (dxz + dyz)/2 − dz² is −0.04, with z along the axis of Vzz; Pt3's d orbitals hold 9.06 electrons, and dxy + dx²−y² − (dxz + dyz)/2 − dz² is +0.06, with z along the axis of Vzz. These counts move charge from anions to cations, so they compare only between sites with like neighbours, and to about 0.03 electron. A positive imbalance makes Vzz more positive, but uneven p orbitals, which aren't counted, often outweigh it.", "The gradient at Pt1, Pt2 and Pt3 is what is left of large parts that cancel.", "At Sr1, Sr2, Al1, Al2, Al3, Al4 and Al5, a coarser mesh of k-points may change the gradient by up to a quarter, or by 0.04 × 10²¹ V/m² where it is small.", "We haven't compared a gradient at Pt1, Pt2 and Pt3 with measurement, so the known error doesn't cover it.", "Where the asymmetry is near 1, Vzz's sign and axis say little."]}, "run_times": {"this_property": ["r²SCAN single point with electric field gradients (18 atoms, 648 k-points): 66 s on 16 vCPUs (Intel Xeon).", "r²SCAN single point with electric field gradients on a coarser k-mesh as a check (18 atoms, 288 k-points): 76 s on 4 vCPUs (Intel Xeon).", "r²SCAN single point (18 atoms, 288 k-points): 22 s on 16 vCPUs (AMD EPYC).", "Together these used 29 vCPU-minutes."]}}